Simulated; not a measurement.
{"formula": "Zr3Cu", "space_group": "P4/mmm", "property": "electric field gradients and quadrupole couplings", "method": {"name": "r²SCAN", "program": "dft", "known_error": "In our tests on 74 crystals, 83 quadrupole couplings of various elements lay typically 10% from the measured ones, and within 25% four times in five, though small ones can be far off."}, "notes": ["The gradients are for atoms at rest. Vzz is the tensor's principal value of largest size. A coupling is the size of eQVzz/h, for the isotope's tabulated quadrupole moment Q (Stone, IAEA, INDC(NDS)-0833, 2021). A site's number counts its element's sites in the structure's order."], "caution": "Some of these results are doubtful; see the notes after them.", "structure": {"cell": {"a": 3.19, "c": 7.958}, "sites": [["Zr", "1a", 0, 0, 0], ["Zr", "2h", 0.5, 0.5, 0.281], ["Cu", "1b", 0, 0, 0.5]], "relaxed_in": "r²SCAN", "starting_structure": "a calculated one from the Alexandria database"}, "values": {"sites": {"Zr1": {"Vzz_1e21_V_per_m2": -3.26, "asymmetry": 0.0, "isotope": "91Zr", "quadrupole_coupling_size_MHz": 13.9, "highest_NQR_line_MHz": 4.16}, "Zr2": {"Vzz_1e21_V_per_m2": 0.23, "asymmetry": 0.0, "isotope": "91Zr", "quadrupole_coupling_size_MHz": 0.966, "highest_NQR_line_MHz": 0.29}, "Cu": {"Vzz_1e21_V_per_m2": -2.83, "asymmetry": 0.0, "Vzz_axis": "along c", "isotope": "63Cu", "quadrupole_coupling_size_MHz": 15.0, "highest_NQR_line_MHz": 7.52}}}, "ground_state": {"method": "r²SCAN", "program": "dft", "energy_above_hull_meV_per_atom": 25, "magnetic_order": "none"}, "notes_on_the_results": {"notes": ["By Löwdin's projections, Cu's d orbitals hold 9.67 electrons, and dxy + dx²−y² − (dxz + dyz)/2 − dz² is −0.01, with z along the axis of Vzz. These counts move charge from anions to cations, so they compare only between sites with like neighbours, and to about 0.03 electron. A positive imbalance makes Vzz more positive, but uneven p orbitals, which aren't counted, often outweigh it.", "At Zr1 and Zr2, a coarser mesh of k-points may change the gradient by up to a quarter, or by 0.04 × 10²¹ V/m² where it is small."]}, "run_times": {"this_property": ["r²SCAN single point with electric field gradients (4 atoms, 12,500 k-points): 12 s on 16 vCPUs (AMD EPYC).", "r²SCAN single point with electric field gradients (4 atoms, 4,536 k-points): 19 s on 4 vCPUs (AMD EPYC).", "r²SCAN single point (4 atoms, 2,700 k-points): 16 s on 4 vCPUs (AMD EPYC).", "Together these used 5.5 vCPU-minutes."]}}